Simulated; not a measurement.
{"series": "dissociative adsorption, as the reaction changes (crystal: GaN; face: (10-10); cover of the other sites: none; strain: strained by +3.0% in its plane; at two bonded surface atoms (bare Ga and bare N))", "what_changes": "the reaction", "about": "These values are gathered from the members' own records, and the series may have further members that aren't given here. A pair of members is compared in the methods that have both. The methods disagree on it if two put it in opposite orders, each by more than any stated margin, and it's otherwise too close to tell if one is within that margin. Signs are counted likewise. A percentage is null where the mean size is within the margin. Agreement between methods doesn't show that they're right.", "quantities": [{"quantity": "the adsorption energy, in eV", "methods_and_checks": ["Plane-wave PAW DFT on slabs in the DFT code, with no zero-point terms. A learned potential proposed the structures, r²SCAN+rVV10 converged them, and any other method is a single point on those. This sort of step missed our check against measurements. Against 3 measured activation energies of hydrides' and HCl's sticking on Si(001) and Ge(001), with zero-point terms added and the lowest of our mechanisms for each, r²SCAN+rVV10 was off by 0.33 eV on average (98% of their mean size), and too low in each. On the same structures the error was 0.26 eV (77%) in HSE06-D3(BJ), 0.21 eV (62%) in rev-vdW-DF2, 0.19 eV (57%) in RPBE. An apparent activation energy of sticking is only a rough measure of the saddle's energy from the gas. RPBE has no dispersion term, so can put a state that dispersion binds, as it does a large adsorbed molecule, far too high. The methods' agreement is therefore also counted without it."], "members": [{"member": "Ga(CH₃)₃(g) → Ga(CH₃)₂* + CH₃*", "r²SCAN+rVV10": -1.58, "HSE06-D3(BJ)": -1.71, "rev-vdW-DF2": -1.27, "RPBE": -0.16, "ωB97M-V": -1.65}, {"member": "NH₃(g) → NH₂* + H*", "r²SCAN+rVV10": -1.57, "HSE06-D3(BJ)": -1.54, "rev-vdW-DF2": -1.42, "RPBE": -0.97, "ωB97M-V": -1.52}], "agreement": {"margin": 0.03, "all methods but RPBE": {"on_each_member's_sign": {"agree": 2, "disagree": 0}, "on_each_pair's_order": {"agree": 0, "disagree": 1}}, "all methods": {"on_each_member's_sign": {"agree": 2, "disagree": 0}, "on_each_pair's_order": {"agree": 0, "disagree": 1}}, "HSE06-D3(BJ) against r²SCAN+rVV10": {"on_each_member's_sign": {"agree": 2, "disagree": 0}, "on_each_pair's_order": {"agree": 0, "disagree": 0, "too_close_to_tell": 1}, "mean_difference": -0.05, "mean_absolute_difference_as_percent_of_the_mean_size": 5.1, "mean_absolute_difference_in_changes_between_members_as_percent_of_their_mean_size": null}, "rev-vdW-DF2 against r²SCAN+rVV10": {"on_each_member's_sign": {"agree": 2, "disagree": 0}, "on_each_pair's_order": {"agree": 0, "disagree": 0, "too_close_to_tell": 1}, "mean_difference": 0.23, "mean_absolute_difference_as_percent_of_the_mean_size": 14.6, "mean_absolute_difference_in_changes_between_members_as_percent_of_their_mean_size": null}, "ωB97M-V against r²SCAN+rVV10": {"on_each_member's_sign": {"agree": 2, "disagree": 0}, "on_each_pair's_order": {"agree": 0, "disagree": 0, "too_close_to_tell": 1}, "mean_difference": -0.01, "mean_absolute_difference_as_percent_of_the_mean_size": 3.8, "mean_absolute_difference_in_changes_between_members_as_percent_of_their_mean_size": null}, "RPBE against r²SCAN+rVV10": {"on_each_member's_sign": {"agree": 2, "disagree": 0}, "on_each_pair's_order": {"agree": 0, "disagree": 0, "too_close_to_tell": 1}, "mean_difference": 1.01, "mean_absolute_difference_as_percent_of_the_mean_size": 64.1, "mean_absolute_difference_in_changes_between_members_as_percent_of_their_mean_size": null}}}, {"quantity": "the reaction energy, in eV", "methods_and_checks": ["Plane-wave PAW DFT on slabs in the DFT code, with no zero-point terms. A learned potential proposed the structures, r²SCAN+rVV10 converged them, and any other method is a single point on those. This sort of step missed our check against measurements. Against 3 measured activation energies of hydrides' and HCl's sticking on Si(001) and Ge(001), with zero-point terms added and the lowest of our mechanisms for each, r²SCAN+rVV10 was off by 0.33 eV on average (98% of their mean size), and too low in each. On the same structures the error was 0.26 eV (77%) in HSE06-D3(BJ), 0.21 eV (62%) in rev-vdW-DF2, 0.19 eV (57%) in RPBE. An apparent activation energy of sticking is only a rough measure of the saddle's energy from the gas. RPBE has no dispersion term, so can put a state that dispersion binds, as it does a large adsorbed molecule, far too high. The methods' agreement is therefore also counted without it."], "members": [{"member": "Ga(CH₃)₃(g) → Ga(CH₃)₂* + CH₃*", "r²SCAN+rVV10": -2.47, "HSE06-D3(BJ)": -2.61, "rev-vdW-DF2": -2.2, "RPBE": -1.18, "ωB97M-V": -2.53}, {"member": "NH₃(g) → NH₂* + H*", "r²SCAN+rVV10": -2.02, "HSE06-D3(BJ)": -2.04, "rev-vdW-DF2": -1.82, "RPBE": -1.44, "ωB97M-V": -2.07}], "agreement": {"margin": 0.03, "all methods but RPBE": {"on_each_member's_sign": {"agree": 2, "disagree": 0}, "on_each_pair's_order": {"agree": 1, "disagree": 0}}, "all methods": {"on_each_member's_sign": {"agree": 2, "disagree": 0}, "on_each_pair's_order": {"agree": 0, "disagree": 1}}, "HSE06-D3(BJ) against r²SCAN+rVV10": {"on_each_member's_sign": {"agree": 2, "disagree": 0}, "on_each_pair's_order": {"agree": 1, "disagree": 0}, "mean_difference": -0.08, "mean_absolute_difference_as_percent_of_the_mean_size": 3.6, "mean_absolute_difference_in_changes_between_members_as_percent_of_their_mean_size": 26.7}, "rev-vdW-DF2 against r²SCAN+rVV10": {"on_each_member's_sign": {"agree": 2, "disagree": 0}, "on_each_pair's_order": {"agree": 1, "disagree": 0}, "mean_difference": 0.235, "mean_absolute_difference_as_percent_of_the_mean_size": 10.5, "mean_absolute_difference_in_changes_between_members_as_percent_of_their_mean_size": 15.6}, "ωB97M-V against r²SCAN+rVV10": {"on_each_member's_sign": {"agree": 2, "disagree": 0}, "on_each_pair's_order": {"agree": 1, "disagree": 0}, "mean_difference": -0.055, "mean_absolute_difference_as_percent_of_the_mean_size": 2.4, "mean_absolute_difference_in_changes_between_members_as_percent_of_their_mean_size": 2.2}, "RPBE against r²SCAN+rVV10": {"on_each_member's_sign": {"agree": 2, "disagree": 0}, "on_each_pair's_order": {"agree": 0, "disagree": 1}, "mean_difference": 0.935, "mean_absolute_difference_as_percent_of_the_mean_size": 41.6, "mean_absolute_difference_in_changes_between_members_as_percent_of_their_mean_size": 157.8}}}]}